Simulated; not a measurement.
{"formula": "LaBiO4", "space_group": "C2/c", "property": "vacancy", "of": {"defect": "Bi vacancy", "charge": 0}, "method": {"name": "r²SCAN supercell, relaxed in a fixed cell", "program": "dft", "known_error": "In 25 pure metals the vacancy's energy was 0.3 eV from the measured one on average and up to 1.1 eV off, and five vacancies other than O's in compounds with a gap were 0.2 to 1.1 eV too low; no alloy or metallic compound was checked, and of magnetic compounds only two oxides, whose O vacancies were 0.3 and 0.9 eV too high."}, "notes": ["It is in a supercell of 60 atoms that repeats every 10.5 Å.", "In the compound the chemical potential of Bi is at most its element's, and wherever it is lower, the vacancy costs less by as much.", "Only the neutral defect was calculated, though in a crystal with a gap a charged one may cost less.", "The values leave out spin–orbit coupling.", "The remaining notes are on the crystal's structure and ground state.", "The gap in r²SCAN is typically 20 to 30% too narrow, by our tests."], "values": {"formation_energy_with_its_atom_put_in_its_element_eV": 6.04, "the_same_with_no_atom_moved_eV": 11.23, "element_as": "rhombohedral Bi (space group R-3m)", "change_of_net_moment_muB": 1.0}, "structure": {"cell": {"a": 7.433, "b": 11.575, "c": 5.333, "beta": 128.98}, "sites": [["La", "4e", 0, 0.139, 0.25], ["Bi", "4e", 0, 0.5952, 0.25], ["O", "8f", 0.159, 0.2882, 0.6624], ["O", "8f", 0.2306, 0.4706, 0.2215]], "relaxed_in": "r²SCAN", "starting_structure": "a calculated one from the Open Quantum Materials Database"}, "ground_state": {"method": "r²SCAN", "program": "dft", "energy_above_hull_meV_per_atom": 18, "magnetic_order": "none"}, "notes_on_the_results": {"notes": ["Relaxing moves the nearest atoms: 6 O by between 1.35 Å inwards and 0.33 Å outwards. That counts only the distance from the site, and the whole move is up to 2.45 Å. The distances that shorten by 0.4 Å or more, to under 3.6 Å, are 1 O–O from 3.41 to 1.34 Å, 1 O–O from 3.09 to 1.34 Å, 1 La–O from 4.28 to 3.58 Å, 1 O–O from 3.04 to 2.24 Å, 1 O–O from 3.92 to 2.84 Å and 1 O–O from 5.36 to 3.07 Å.", "The crystal's gap in r²SCAN is 1.45 eV, and the vacancy leaves 1.0 electrons in it, about 0.5 eV above the valence band. Further filled levels lie up to about 0.2 eV above the valence band.", "A learned potential (PET-OMat) gave DFT its first guess. It also pushed the atoms around this vacancy to look for other minima, and the lowest that it reached in that way led DFT to a higher form. Seven further starting structures for DFT had a new bond between two of the vacancy's anions, or one anion moved into the empty site. One of the second kind gave the lowest form. Also relaxed: the same site from a pushed guess, 0.24 eV higher (its largest move is O's 1.06 Å, its shortest new contact is O–O at 1.34 Å and its highest filled level lies about 1.5 eV above the valence band); the same site from its first guess, 0.78 eV higher (its largest move is O's 0.99 Å, its shortest new contact is O–O at 1.20 Å and its highest filled level lies about 0.4 eV above the valence band); the same site from a starting structure with an anion in the empty site, 0.97 eV higher (its largest move is O's 2.77 Å, its shortest new contact is O–O at 1.34 Å and its highest filled level lies about 0.5 eV above the valence band); the same site from a starting structure with bonded anions, 1.30 eV higher; the same site from a starting structure with bonded anions, 2.28 eV higher; the same site from the undistorted crystal, 3.83 eV higher.", "The remaining notes are on the crystal's structure and ground state.", "The crystal lies 18 meV per atom above another structure of this formula, one from our own calculations in space group P2_1/c."]}, "run_times": {"this_property": ["The learned potential PET-OMat, relaxations of a supercell with a vacancy (59 atoms, 1 defect position): 68 s on 16 vCPUs (Intel Xeon).", "r²SCAN relaxation in a fixed cell, 21 runs (2×2×2 k-mesh): from 26 s (59 atoms, 9 steps) to 1.9 min (59 atoms, 29 steps) on 16 vCPUs (AMD EPYC), summing to 21 min.", "r²SCAN single point, 23 runs (59 atoms, spin-polarised): from 19 s to 48 s (both of those: 2×2×2 k-mesh) on 16 vCPUs (AMD EPYC), summing to 12 min.", "r²SCAN single point, 2 runs (12 atoms): 9 s (40 k-points) and 10 s (80 k-points) on 4 vCPUs (AMD EPYC).", "Together these used 9.2 vCPU-hours.", "Its runs, timed or not, include those on the perfect crystal, but not any shared ones behind its element's energy."]}}